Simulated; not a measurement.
{"formula": "CaMnF6", "space_group": "C2/m", "property": "orbital make-up of the electronic states", "method": {"name": "r²SCAN+U (U = 1.7 eV on Mn), with Löwdin's projections of the states", "program": "our DFT code", "known_error": "In our tests on eleven compounds of Cr to Ni, VASP's U, which acts on other orbitals than our DFT code's, gave the d states 1 to 9 points more of the valence edge, in one made the lowest empty state another band's, and moved the d states' centre up by up to 0.4 eV and the anion's p down by up to 0.6 in the five where those were compared, while another choice of orbitals often changes a share by 10 to 60% of itself."}, "notes": ["Our DFT code projects the states on free atoms' orbitals, made orthogonal by Löwdin's method, and our own script averages over energy, so counts and shares are approximate.", "A shell's centre is the mean energy of the middle 80% of its filled states, over all its element's atoms, and its marks are the means around their 10% and 90% points. Its count includes its share of the bonds, so a formally empty shell has one too.", "What a shell has below the lowest energy that is counted, as in the 2s bands of N, O and F, is left out, so its count can be short.", "Energies are from the valence-band top, and states are counted down to −12 eV. A shell may have gaps between its marks, so its centre is a mean and needn't be a level. Weight in a distant band can pull a mark far out, and the centre too.", "The U lowers the filled states of the shell that it acts on and raises the empty ones, so these figures depend on its size.", "The shares of the highest filled and the lowest empty state are means over any states that are degenerate with them. Those within 0.3 eV can differ, since a flatter band nearby can outweigh that state.", "The rest of the states lies in shells that aren't named, such as most elements' outer s, or in no orbital, as between the atoms. Most metals' empty p shells aren't projected on, so their neighbours' counts and shares take in part of that weight.", "The empty d shell of Ca is projected on for the shares, and not for the counts.", "The d shell of Ca is wide enough to take in part of the neighbours' states, so its weight in the filled states can be too high.", "The remaining notes are on the crystal's structure and ground state.", "In our tests on five chlorides and bromides, the gap in r²SCAN with a U was up to 1.5 eV too narrow. We have tested no fluoride, whose gap may be several eV too narrow.", "r²SCAN+U can choose the wrong magnetic order, or give one to a crystal that really has none."], "caution": "The crystal's structure or ground state is in some doubt; see the notes after the results.", "values": {"filled_shells": {"Mn 3d": {"electrons_per_atom": 4.5, "centre_eV": -3.24, "lower_mark_eV": -4.3, "upper_mark_eV": -0.1}, "F 2p": {"electrons_per_atom": 5.6, "centre_eV": -1.66, "lower_mark_eV": -3.8, "upper_mark_eV": -0.4}}, "shares_within_0.3_eV_of_the_valence_band_top_percent": {"F 2p": 69, "Mn 3d": 29, "Ca 3d": 1, "the rest": 1}, "shares_within_0.3_eV_of_the_conduction_band_bottom_percent": {"Mn 3d": 59, "F 2p": 34, "Ca 3d": 1, "the rest": 5}, "shares_of_the_highest_filled_state_percent": {"F 2p": 65, "Mn 3d": 33, "the rest": 1}, "shares_of_the_lowest_empty_state_percent": {"Mn 3d": 60, "F 2p": 31, "Ca 3d": 4, "the rest": 6}}, "structure": {"cell": {"a": 9.417, "b": 5.731, "c": 5.469, "beta": 124.72}, "sites": [["Ca", "2a", 0, 0, 0], ["Mn", "2d", 0, 0.5, 0.5], ["F", "4i", 0.2798, 0, 0.3948], ["F", "8j", 0.0558, 0.2771, 0.7746]], "relaxed_in": "r²SCAN+U (U = 1.7 eV on Mn)", "starting_structure": "a calculated one from the Alexandria database"}, "ground_state": {"method": "r²SCAN+U", "program": "our DFT code", "energy_above_hull_meV_per_atom": 6, "magnetic_order": "antiferromagnetic", "kind_of_order_is_decided_in_this_method": false}, "notes_on_the_results": {"notes": ["The remaining notes are on the crystal's structure and ground state.", "The crystal's relaxation moved far from the starting structure.", "The crystal lies 6 meV per atom above another structure of this formula, one from the Materials Project in space group R-3.", "The magnetic order is undecided, since the lowest states are too close to rank with confidence.", "The gap depends on the order: in r²SCAN+U and on the same k-points, another state, with a net moment of 3.0 μB per formula unit, has a gap that is 0.08 eV narrower."]}, "run_times": {"this_property": ["Our DFT code, r²SCAN+U single point with density of states, 2 runs (16 atoms, 100 k-points, 700-point k-mesh for the density of states, spin-polarised): 1.9 to 2.2 min each on 16 vCPUs (Intel Xeon).", "Of these, the runs added for the analysis of the shells (methods run: r²SCAN+U) used 30 vCPU-minutes.", "Of these, the runs added for the analysis of the band edges (methods run: r²SCAN+U) used 35 vCPU-minutes.", "A calculation may also rest on runs that weren't added for it."]}}